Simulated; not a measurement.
{"formula": "CsHgUBr6", "space_group": "P-31c", "property": "magnetic ground state among collinear orders", "method": {"name": "r²SCAN+U (U = 1 eV on uranium)", "program": "dft", "known_error": "On oxides and halides of Ce and uranium we have tested it on only two measured magnets, which are too few to give its error."}, "notes": ["The moments are spins alone, and a site's is that within a sphere whose radius is about 0.4 of its atom's shortest bond.", "The values with spin–orbit coupling rest on a further run, with no atom moved and the spins started along c. All the others leave it out. A small change in an actinide's spin doesn't show that the coupling matters little.", "The moments on uranium are the spins alone, without the orbital moment, which opposes the spin and is usually as large or larger. The real moments on uranium, and their order, may be quite different, or they may vanish.", "In our tests on UO₂, CeO₂ and CeF₃, the gap in r²SCAN+U was about 1 to 3 eV too narrow (against the measured gaps in Chen and Kaltsoyannis, J. Phys. Chem. C 126, 11426, 2022; Lukens et al., Chemical Science, 2023; and Itoh et al., Journal of Luminescence, 2009).", "With spin–orbit coupling a gap in r²SCAN+U is usually too narrow, so it needn't be nearer the real one than the gap without."], "caution": "Some of these results are doubtful; see the notes after them.", "structure": {"cell": {"a": 8.98, "c": 11.307}, "sites": [["Cs", "2c", "1/3", "2/3", 0.25], ["Hg", "2b", 0, 0, 0], ["U", "2d", "2/3", "1/3", 0.25], ["Br", "12i", 0.0905, 0.4168, 0.6132]], "relaxed_in": "r²SCAN+U (U = 1 eV on uranium)", "starting_structure": "a calculated one from the Alexandria database"}, "values": {"magnetic_order": "antiferromagnetic", "kind_of_order_is_decided_in_this_method": true, "net_moment_μB_per_formula_unit": 0.0, "site_moments_μB": {"U": [1.3, -1.3], "Br": [0.05, -0.05]}, "with_spin_orbit": {"sizes_of_spin_moments_μB": {"U": 1.17}}, "without_it_on_the_same_k_points": {"sizes_of_spin_moments_μB": {"U": 1.3}}, "list_of_orders": [{"order": "the ground state's order (spins opposed in 1/3 of the U–U pairs at 7.67 Å)", "energy_meV_per_magnetic_atom": -1.6}, {"order": "spins opposed in half of the U–U pairs at 7.67 Å", "energy_meV_per_magnetic_atom": -1.1}, {"order": "spins opposed in 2/3 of the U–U pairs at 7.67 Å", "energy_meV_per_magnetic_atom": -0.7}, {"order": "spins opposed in all of the U–U pairs at 7.67 Å", "energy_meV_per_magnetic_atom": -0.6}, {"order": "parallel spins", "energy_meV_per_magnetic_atom": 0}]}, "ground_state": {"method": "r²SCAN+U", "program": "dft", "energy_above_hull_meV_per_atom": 132}, "notes_on_the_results": {"notes": ["By their coarse meshes of k-points, the list's energies can be several meV off.", "Spins are opposed in 1/3 of the U–U pairs at 7.67 Å and in 2/3 at 8.98 Å. The spins form (100) layers 2.6 to 5.2 Å apart, two up and two down. With its spins parallel, the net moment is 1.00 μB per formula unit, which counts the spin outside the spheres too. The spins lie 7.7 Å or more apart and hardly couple, so they would be paramagnetic at all but the lowest temperatures.", "This is the lowest state found from nine collinear starts. The list's distances and energies, per U, are from rougher runs with fewer k-points, on the structure relaxed from parallel spins. With the full k-points, and relaxed only where that promised a gain, this state lies 1.6 meV per U below parallel spins. Relaxing this order promised next to no gain, so its structure is the one to which the parallel start relaxed. The list leaves out the state without moments, which lies at +951.", "The electrons with a U may settle in several states, and this is the lowest that a search found in this cell.", "The ground state's band edges weren't searched for again with spin–orbit coupling, so its gap with that may be too wide."]}}